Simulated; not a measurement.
{"series": "Capture at the (0/-1) level of O_i in Hf₀.₅Zr₀.₅O₂ in hafnia's polar orthorhombic form, with Hf and Zr in alternate (001) planes, alone and with a neighbouring defect", "what_changes": "the neighbour", "about": "These values are gathered from the members' own records, and the series may have further members that aren't given here. A pair of members is compared in the methods that have both. The methods disagree on it if two put it in opposite orders, each by more than any stated margin, and it's otherwise too close to tell if one is within that margin. Signs are counted likewise. A percentage is null where the mean size is within the margin. Agreement between methods doesn't show that they're right.", "quantities": [{"quantity": "the level above the valence band, in eV", "methods_and_checks": ["DFT, in supercells of 120 to 224 sites, with the screened hybrid HSE06, r²SCAN with 1/ε∞ of exact exchange (DD-r²SCAN), the middle-range hybrid HISS and plain r²SCAN. Each has its own band edges and its own curves, along the line between the two charges' minima. A small v is a vacancy. HSE06's levels passed their lab check, missing 55 measured ones, mostly in Si, Ge and GaN, by 0.13 eV on average (10% of the gap), while HISS's and r²SCAN's failed it. HSE06's differences within a host missed by 0.14 eV, nearly their own mean size, its only three in oxides were about 0.4 eV too shallow, and no gate oxide or silicon nitride was checked."], "members": [{"member": "O_i", "note": "-1 is never the stable charge. Its own record has further notes.", "HSE06": 2.89, "DD-r²SCAN": 3.11, "HISS": 3.56, "r²SCAN": 1.85}, {"member": "H_i–O_i", "note": "0 is never the stable charge.", "HSE06": 1.37, "DD-r²SCAN": 1.73, "HISS": 1.84, "r²SCAN": 0.68}, {"member": "O_i–O_i", "note": "-1 is never the stable charge among the forms that keep its name. Its own record has further notes.", "HSE06": 2.83, "DD-r²SCAN": 3.04, "HISS": 3.51, "r²SCAN": 1.76}, {"member": "F_O–O_i", "note": "It lies on site 2 of O's 4 kinds (2 Hf and 1 Zr at a mean 2.11 Å in the crystal). 0 is never the stable charge. Its own record has further notes. In F_O–O_i(0), F has left its site. In F_O–O_i(-1), F has left its site.", "HSE06": 1.4, "DD-r²SCAN": 1.76, "HISS": 1.87, "r²SCAN": 0.7}, {"member": "W_Hf–O_i", "HSE06": 3.45, "DD-r²SCAN": 3.72, "HISS": 3.83, "r²SCAN": 2.81}], "agreement": {"margin": 0.03, "all methods": {"on_each_member's_sign": {"agree": 5, "disagree": 0}, "on_each_pair's_order": {"agree": 9, "disagree": 0, "too_close_to_tell": 1}}, "DD-r²SCAN against HSE06": {"on_each_member's_sign": {"agree": 5, "disagree": 0}, "on_each_pair's_order": {"agree": 9, "disagree": 0, "too_close_to_tell": 1}, "mean_difference": 0.284, "mean_absolute_difference_as_percent_of_the_mean_size": 11.9, "mean_absolute_difference_in_changes_between_members_as_percent_of_their_mean_size": 7.8}, "HISS against HSE06": {"on_each_member's_sign": {"agree": 5, "disagree": 0}, "on_each_pair's_order": {"agree": 9, "disagree": 0, "too_close_to_tell": 1}, "mean_difference": 0.534, "mean_absolute_difference_as_percent_of_the_mean_size": 22.4, "mean_absolute_difference_in_changes_between_members_as_percent_of_their_mean_size": 14.2}, "r²SCAN against HSE06": {"on_each_member's_sign": {"agree": 5, "disagree": 0}, "on_each_pair's_order": {"agree": 9, "disagree": 0, "too_close_to_tell": 1}, "mean_difference": -0.828, "mean_absolute_difference_as_percent_of_the_mean_size": 34.7, "mean_absolute_difference_in_changes_between_members_as_percent_of_their_mean_size": 21.4}}}, {"quantity": "the mean of the two charges' relaxation energies, in eV", "methods_and_checks": ["DFT, in supercells of 120 to 224 sites, with the screened hybrid HSE06, r²SCAN with 1/ε∞ of exact exchange (DD-r²SCAN), the middle-range hybrid HISS and plain r²SCAN. Each has its own band edges and its own curves, along the line between the two charges' minima. A small v is a vacancy. These missed their lab check: 20 in HSE06, mostly in GaN, were too large by 0.17 eV on average (53% of their mean), as an offset and not a factor, though changes within a host were good to 28%."], "members": [{"member": "O_i", "note": "-1 is never the stable charge. Its own record has further notes. HSE06's, DD-r²SCAN's, HISS's and r²SCAN's rest on an extended curve.", "HSE06": 3.41, "DD-r²SCAN": 3.51, "HISS": 3.94, "r²SCAN": 2.82}, {"member": "H_i–O_i", "note": "0 is never the stable charge. r²SCAN's rests on an extended curve.", "HSE06": 1.52, "DD-r²SCAN": 1.56, "HISS": 1.67, "r²SCAN": 1.27}, {"member": "O_i–O_i", "note": "-1 is never the stable charge among the forms that keep its name. Its own record has further notes. HSE06's, DD-r²SCAN's, HISS's and r²SCAN's rest on an extended curve.", "HSE06": 3.4, "DD-r²SCAN": 3.51, "HISS": 3.94, "r²SCAN": 2.8}, {"member": "F_O–O_i", "note": "It lies on site 2 of O's 4 kinds (2 Hf and 1 Zr at a mean 2.11 Å in the crystal). 0 is never the stable charge. Its own record has further notes. In F_O–O_i(0), F has left its site. In F_O–O_i(-1), F has left its site. r²SCAN's rests on an extended curve.", "HSE06": 1.55, "DD-r²SCAN": 1.59, "HISS": 1.7, "r²SCAN": 1.39}, {"member": "W_Hf–O_i", "HSE06": 1.01, "DD-r²SCAN": 1.04, "HISS": 1.1}]}, {"quantity": "the classical barrier to capturing an electron, in eV, where the level is in the gap and the curves give one under 2.5", "methods_and_checks": ["DFT, in supercells of 120 to 224 sites, with the screened hybrid HSE06, r²SCAN with 1/ε∞ of exact exchange (DD-r²SCAN), the middle-range hybrid HISS and plain r²SCAN. Each has its own band edges and its own curves, along the line between the two charges' minima. A small v is a vacancy. These missed their lab check: half of 16 in HSE06 were 0.12 to 2.3 eV where the measured activation energy is under 0.09, so a high one doesn't show that the real capture is slow."], "members": [{"member": "O_i", "note": "-1 is never the stable charge. Its own record has further notes. HSE06's, DD-r²SCAN's, HISS's and r²SCAN's rest on an extended curve.", "DD-r²SCAN": 0.05, "r²SCAN": 0.07}, {"member": "H_i–O_i", "note": "0 is never the stable charge. HSE06's rests on an extended curve."}, {"member": "O_i–O_i", "note": "-1 is never the stable charge among the forms that keep its name. Its own record has further notes. HSE06's, DD-r²SCAN's, HISS's and r²SCAN's rest on an extended curve.", "DD-r²SCAN": 0.05, "r²SCAN": 0.06}, {"member": "F_O–O_i", "note": "It lies on site 2 of O's 4 kinds (2 Hf and 1 Zr at a mean 2.11 Å in the crystal). 0 is never the stable charge. Its own record has further notes. In F_O–O_i(0), F has left its site. In F_O–O_i(-1), F has left its site. HSE06's rests on an extended curve."}, {"member": "W_Hf–O_i"}]}, {"quantity": "the classical barrier to capturing a hole, in eV, where the level is in the gap and the curves give one under 2.5", "methods_and_checks": ["DFT, in supercells of 120 to 224 sites, with the screened hybrid HSE06, r²SCAN with 1/ε∞ of exact exchange (DD-r²SCAN), the middle-range hybrid HISS and plain r²SCAN. Each has its own band edges and its own curves, along the line between the two charges' minima. A small v is a vacancy. These missed their lab check: half of 16 in HSE06 were 0.12 to 2.3 eV where the measured activation energy is under 0.09, so a high one doesn't show that the real capture is slow."], "members": [{"member": "O_i", "note": "-1 is never the stable charge. Its own record has further notes.", "HSE06": 0.0, "DD-r²SCAN": 0.01, "HISS": 0.0, "r²SCAN": 0.02}, {"member": "H_i–O_i", "note": "0 is never the stable charge. DD-r²SCAN's and r²SCAN's rest on an extended curve.", "HSE06": 0.0, "DD-r²SCAN": 0.03, "HISS": 0.02, "r²SCAN": 0.04}, {"member": "O_i–O_i", "note": "-1 is never the stable charge among the forms that keep its name. Its own record has further notes.", "HSE06": 0.0, "DD-r²SCAN": 0.01, "HISS": 0.0, "r²SCAN": 0.03}, {"member": "F_O–O_i", "note": "It lies on site 2 of O's 4 kinds (2 Hf and 1 Zr at a mean 2.11 Å in the crystal). 0 is never the stable charge. Its own record has further notes. In F_O–O_i(0), F has left its site. In F_O–O_i(-1), F has left its site. DD-r²SCAN's and r²SCAN's rest on an extended curve.", "HSE06": 0.0, "DD-r²SCAN": 0.03, "HISS": 0.02, "r²SCAN": 0.06}, {"member": "W_Hf–O_i"}]}]}